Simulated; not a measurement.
{"formula": "KNa2VBr6", "space_group": "R3", "property": "orbital make-up of the electronic states", "method": {"name": "r²SCAN+U+rVV10 (U = 1 eV on V), with Löwdin's projections of the states", "program": "our DFT code", "known_error": "In our tests on eleven compounds of Cr to Ni, VASP's U, which acts on other orbitals than our DFT code's, gave the d states 1 to 9 points more of the valence edge, in one made the lowest empty state another band's, and moved the d states' centre up by up to 0.4 eV and the anion's p down by up to 0.6 in the five where those were compared, while another choice of orbitals often changes a share by 10 to 60% of itself."}, "notes": ["Our DFT code projects the states on free atoms' orbitals, made orthogonal by Löwdin's method, and our own script averages over energy, so counts and shares are approximate.", "A shell's centre is the mean energy of the middle 80% of its filled states, over all its element's atoms, and its marks are the means around their 10% and 90% points. Its count includes its share of the bonds, so a formally empty shell has one too.", "Energies are from the valence-band top, and states are counted down to −17 eV. A shell may have gaps between its marks, so its centre is a mean and needn't be a level. Weight in a distant band can pull a mark far out, and the centre too.", "The U lowers the filled states of the shell that it acts on and raises the empty ones, so these figures depend on its size.", "The shares of the highest filled and the lowest empty state are means over any states that are degenerate with them. Those within 0.3 eV can differ, since a flatter band nearby can outweigh that state.", "The rest of the states lies in shells that aren't named, such as most elements' outer s, or in no orbital, as between the atoms. Most metals' empty p shells aren't projected on, so their neighbours' counts and shares take in part of that weight.", "These states are calculated without spin–orbit coupling, which would split Br 4p.", "The remaining notes are on the crystal's structure and ground state.", "In our tests on five chlorides and bromides, the gap in r²SCAN with a U was up to 1.5 eV too narrow.", "r²SCAN+U+rVV10 can choose the wrong magnetic order, or give one to a crystal that really has none."], "caution": "The crystal's structure or ground state is in some doubt; see the notes after the results.", "structure": {"cell": {"a": 7.25, "c": 19.616}, "sites": [["K", "3a", 0, 0, 0], ["Na", "3a", 0, 0, 0.189], ["Na", "3a", 0, 0, 0.7041], ["V", "3a", 0, 0, 0.5119], ["Br", "9b", 0.0398, 0.3691, 0.1064], ["Br", "9b", 0.0628, 0.6887, 0.2575]], "relaxed_in": "r²SCAN+U+rVV10 (U = 1 eV on V)", "starting_structure": "a calculated one from the Alexandria database"}, "values": {"filled_shells": {"K 3p": {"electrons_per_atom": 6.0, "centre_eV": -12.13, "lower_mark_eV": -12.3, "upper_mark_eV": -12.1}, "V 3d": {"electrons_per_atom": 3.4, "centre_eV": -1.57, "lower_mark_eV": -3.2, "upper_mark_eV": -0.1}, "Br 4p": {"electrons_per_atom": 5.6, "centre_eV": -1.56, "lower_mark_eV": -2.8, "upper_mark_eV": -0.5}}, "shares_within_0.3_eV_of_the_valence_band_top_percent": {"V 3d": 56, "Br 4p": 43, "the rest": 1}, "shares_within_0.3_eV_of_the_conduction_band_bottom_percent": {"V 3d": 86, "Br 4p": 12, "the rest": 2}, "shares_of_the_highest_filled_state_percent": {"V 3d": 53, "Br 4p": 46, "the rest": 1}, "shares_of_the_lowest_empty_state_percent": {"V 3d": 89, "Br 4p": 9, "the rest": 2}, "other_spins_edge_below_the_valence_band_top_eV": 0.4, "other_spins_edge_above_the_conduction_band_bottom_eV": 1.26, "top_and_bottom_have_opposite_spins": false}, "ground_state": {"method": "r²SCAN+U+rVV10", "program": "our DFT code", "energy_above_hull_meV_per_atom": 49, "magnetic_order": "ferromagnetic", "kind_of_order_is_decided_in_this_method": false}, "notes_on_the_results": {"notes": ["The highest energy at which K 3p holds most of the states is −12.11 eV, and the next band begins 8.40 eV above that.", "The remaining notes are on the crystal's structure and ground state.", "The magnetic order is undecided, since the lowest states are too close to rank with confidence. The spins lie 7.3 Å or more apart and hardly couple, so they would be paramagnetic at all but the lowest temperatures.", "The gap depends on the order: in r²SCAN+U+rVV10 and on the same k-points, another state, with opposed spins and no net moment, has a gap that is 0.11 eV wider.", "The electrons with a U may settle in several states, and this is the lowest that a search found in this cell."]}, "run_times": {"this_property": ["Our DFT code, r²SCAN+U+rVV10 single point with density of states (10 atoms, 5×5×5 k-mesh, 10×10×10 k-mesh for the density of states, spin-polarised): 2.2 min on 16 vCPUs (Intel Xeon)."]}}